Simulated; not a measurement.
{"film": "amorphous In–Zn oxide (In:Zn = 1:3)", "defect": "an oxygen vacancy", "method": "Plane-wave PAW DFT in VASP 6.6.1, with the potentials In_d, Ga_d_GW, Zn, O and H, at 450 eV, in a periodic amorphous cell of about 72 metal atoms, made self-consistent at the one k-point (¼, ¼, ¼). Each run begins with a rough one in PBEsol, which in a charged cell gives a BRMIX warning, as it starts from neutral atoms. Every run is a single point at a structure that r²SCAN relaxed in our DFT code, in a cell that a learned potential had quenched. A defect's structure is a minimum from a search about one site. It needn't be the lowest there, nor its charge the stable one. The cell has one defect for about 100 O, and a uniform background cancels any charge. Its O are matched to the perfect film's by the least movement, which also names any vacant site, and a distance from the defect is from the nearest of that site and its H. The O K edge is the absorption of X-rays by one O's 1s electron, in the dipole approximation, as the mean of three polarisations. The cell is made self-consistent, without spin, with a whole 1s electron or half of one taken from that O and from the cell, in the meta-GGA r²SCAN or LAK. With that density held, the empty levels are found at four special k-points. A line's energy is its level, plus the cost in total energy of the whole hole in the same functional, plus one constant for each method, which puts crystalline ZnO's highest peak at 537.6 eV, the median of seven published spectra, which span 1.1 eV. Lines are Gaussians, 1 eV wide at half height, and there are no vibrations or excitations of a second electron. Everything is for 528 to 548 eV. The edge is where the cross-section first reaches 0.25 Mb, the mean energy is weighted by it, and a peak is a maximum that stands out by 3% of the highest. An initial-state shift is the depth of r²SCAN's 1s level with no hole, less the mean in the perfect cell. For that, the levels of the half of the atoms that lie furthest from the defect are aligned with the perfect cell's. The O is the hydroxyl's, or at a vacancy the one within 4 Å whose level the vacancy changes most, up or down. It's compared with the O at the same site of the perfect film. A film's spectrum would be the mean over all its O. The initial-state shifts aren't corrected for the charged defect's periodic images or background. In, Ga and Zn count as bonded to O within 2.65, 2.35 and 2.5 Å, and to H within 2.45, 2.2 and 2.25, and H to O within 1.3.", "film's_making": "The film is modelled by 7 cubic, periodic and stoichiometric cells of 153 atoms, with no surface and no hydrogen of their own. A learned potential cooled each from a melt, at 30 K/ps from 1,900 to 700 K, at no pressure. Most compositions were cooled more slowly, but those like this one then tend to crystallise. 3 more of this film's cells were dropped for beginning to crystallise. r²SCAN relaxed the cells to zero pressure, though a cube keeps a shear stress of about 1 GPa, and aged them: it put a vacancy (neutral, and +2) or a proton at each O, or a hydride beside each metal atom, relaxed, undid that and relaxed again, and kept any form that was over 0.04 eV lower with no O–O or metal–metal bond. A wider search can still find lower ones. A sputtered or ALD film isn't made so, and its structure may differ.", "known_errors": "At three sites in r²SCAN with a whole hole, a 3×3×3 mesh in place of the four k-points changed the cross-section by 1% on average, and moved the edge and peaks by at most 0.1 eV, though a faint peak can come or go. No larger cell was tried, and no second code has repeated a spectrum.", "lab_check": "Six measured peaks of crystalline β-Ga₂O₃, In₂O₃ and Mg(OH)₂ were compared with our nearest ones. On the scale that we had fixed beforehand, from the highest peaks of ZnO and MgO, r²SCAN's with a whole hole were 1.0 eV off on average, or 30% of the peaks' spacing, which misses our bar of 15%. That matched different peaks of MgO, so after seeing the spectra we set the scale here on ZnO alone. On it the miss is 0.5 eV (15%) with a whole hole in either functional, which is no fresh test. Half a hole does as well on the oxides, but gives no separate first peak in the hydroxide. The heights weren't checked, and we found no measured spectrum of a film like these or of a defect.", "series": "O K edges: oxygen vacancies in amorphous In–Zn oxide (In:Zn = 1:3)", "cell": {"name": "cell 7, site 131", "atoms_with_no_defect": "In18 Zn54 O81", "side_Å": 12.42, "film's_density_g/cm³": 6.03}, "charge": "+2", "metals_about_the_vacant_site_in_the_perfect_film": "InZn2", "atoms_within_4_Å_of_the_defect_or_described_below,_by_their_numbers_in_this_cell,_xyz_in_Å": "the vacant site: 0.00 0.00 0.00; O 120: -1.62 -0.64 0.07; Zn 39: -1.36 0.70 1.56; O 89: 1.85 0.87 0.78; In 10: 1.69 -1.20 0.74; Zn 57: 0.69 2.10 -0.13; Zn 71: -0.90 -2.12 -0.98; Zn 32: -0.32 0.53 -2.76; O 129: 1.02 1.75 -2.00; O 110: -0.95 2.66 0.81; O 149: 0.74 -2.85 -0.15; O 144: 0.10 -1.42 -2.60; O 147: 0.01 1.02 3.01; O 79: 2.83 -0.95 -1.33; O 130: 0.97 -1.95 2.57; In 6: -3.32 0.43 -0.81; O 116: -2.17 1.04 -2.51; Zn 65: -2.48 -2.00 1.44; Zn 70: 1.67 -2.44 -1.92; O 106: -1.93 -0.85 2.88; Zn 30: 1.84 1.60 2.69; Zn 36: 2.66 0.66 -2.45; Zn 41: -0.11 -0.82 3.73", "O": "atom 120", "is": "the most changed O within 4 Å", "neighbours_(and_how_many_O_each_metal_has)": "Zn at 1.95 Å (4 O), Zn at 2.03 Å (5 O), Zn at 2.11 Å (4 O), In at 2.19 Å (5 O)", "from_the_defect_Å": 1.75, "in_the_perfect_film": "Zn at 1.89 Å (4 O), Zn at 1.95 Å (4 O), In at 2.09 Å (5 O), Zn at 2.10 Å (5 O)", "moved_from_there_Å": 1.07, "initial-state_shift_in_r²SCAN_eV": 0.26, "of_which_the_change_from_the_perfect_film_eV": 0.85, "absorption_in_the_perfect_film": {"cross-section_in_Mb_at_every_0.5_eV_from_528_eV": {"r²SCAN, whole hole": "0.00 0.00 0.00 0.00 0.02 0.06 0.14 0.24 0.36 0.49 0.54 0.58 0.62 0.65 0.68 0.69 0.68 0.75 0.86 0.87 0.76 0.70 0.66 0.64 0.62 0.63 0.66 0.67 0.67 0.63 0.57 0.51 0.41 0.33 0.31 0.29 0.31 0.35 0.37 0.34 0.31", "r²SCAN, half a hole": "0.00 0.00 0.00 0.02 0.05 0.12 0.20 0.30 0.41 0.48 0.51 0.55 0.62 0.70 0.71 0.69 0.69 0.79 0.94 0.94 0.89 0.84 0.79 0.74 0.72 0.76 0.81 0.85 0.83 0.80 0.75 0.63 0.49 0.42 0.37 0.36 0.41 0.44 0.41 0.37 0.36", "LAK, whole hole": "0.00 0.00 0.00 0.01 0.02 0.07 0.16 0.25 0.37 0.47 0.50 0.55 0.60 0.63 0.66 0.66 0.66 0.73 0.83 0.82 0.71 0.66 0.63 0.62 0.60 0.61 0.63 0.64 0.65 0.61 0.55 0.49 0.40 0.33 0.30 0.29 0.31 0.35 0.36 0.33 0.30"}, "peaks_in_eV_(and_Mb)": {"r²SCAN, whole hole": "537.3 (0.88), 541.7 (0.67), 546.8 (0.37)", "r²SCAN, half a hole": "534.9 (0.71), 537.2 (0.96), 541.5 (0.85), 546.5 (0.44)", "LAK, whole hole": "537.2 (0.85), 541.9 (0.65), 546.8 (0.36)"}, "edge_eV": {"r²SCAN, whole hole": 531.57, "r²SCAN, half a hole": 531.28, "LAK, whole hole": 531.49}, "mean_energy_eV": {"r²SCAN, whole hole": 538.93, "r²SCAN, half a hole": 539.14, "LAK, whole hole": 538.9}}, "absorption_with_the_defect": {"cross-section_in_Mb_at_every_0.5_eV_from_528_eV": {"r²SCAN, whole hole": "0.00 0.00 0.00 0.00 0.00 0.02 0.07 0.21 0.49 0.80 0.99 1.00 0.85 0.71 0.68 0.76 0.82 0.79 0.80 0.76 0.58 0.47 0.52 0.55 0.52 0.48 0.44 0.42 0.42 0.41 0.41 0.42 0.41 0.38 0.40 0.39 0.33 0.32 0.35 0.38 0.42", "r²SCAN, half a hole": "0.00 0.00 0.00 0.00 0.02 0.06 0.15 0.31 0.54 0.77 0.96 0.99 0.90 0.82 0.85 0.93 0.94 0.95 0.98 0.87 0.68 0.64 0.68 0.69 0.68 0.61 0.55 0.53 0.52 0.48 0.49 0.49 0.47 0.49 0.48 0.40 0.36 0.37 0.40 0.45 0.47", "LAK, whole hole": "0.00 0.00 0.00 0.00 0.00 0.02 0.08 0.24 0.53 0.82 0.97 0.95 0.81 0.71 0.67 0.74 0.79 0.74 0.76 0.73 0.56 0.45 0.50 0.53 0.50 0.46 0.42 0.40 0.41 0.40 0.40 0.41 0.40 0.38 0.40 0.38 0.33 0.32 0.34 0.37 0.41"}, "peaks_in_eV_(and_Mb)": {"r²SCAN, whole hole": "533.2 (1.03), 536.0 (0.82), 539.4 (0.55)", "r²SCAN, half a hole": "533.3 (0.99), 536.9 (0.98), 539.5 (0.69), 544.7 (0.50)", "LAK, whole hole": "533.2 (0.99), 535.9 (0.79), 537.2 (0.76), 539.4 (0.53)"}, "edge_eV": {"r²SCAN, whole hole": 531.59, "r²SCAN, half a hole": 531.34, "LAK, whole hole": 531.52}, "mean_energy_eV": {"r²SCAN, whole hole": 538.37, "r²SCAN, half a hole": 538.47, "LAK, whole hole": 538.34}}, "change_from_the_perfect_film_eV": {"edge": {"r²SCAN, whole hole": 0.02, "r²SCAN, half a hole": 0.07, "LAK, whole hole": 0.03}, "mean energy": {"r²SCAN, whole hole": -0.56, "r²SCAN, half a hole": -0.67, "LAK, whole hole": -0.56}}, "run_times": ["r²SCAN ground state, with core levels and field gradients, in VASP, 2 runs (152 to 153 atoms): 355 to 366 s each on 16 vCPUs (Intel Xeon).", "r²SCAN single point with a core hole, and its absorption at that density, in VASP, 2 runs (152 to 153 atoms): 1,381 to 2,305 s each on 16 vCPUs (AMD EPYC).", "r²SCAN single point with half a core hole, and its absorption at that density, in VASP, 2 runs (152 to 153 atoms): 1,328 to 1,537 s each on 16 vCPUs (Intel Xeon).", "LAK single point with a core hole, and its absorption at that density, in VASP, 2 runs (152 to 153 atoms): 1,053 to 1,611 s each on 16 vCPUs (AMD EPYC, Intel Xeon).", "LAK ground state, with core levels and field gradients, in VASP, 2 runs (152 to 153 atoms): 480 to 576 s each on 16 vCPUs (Intel Xeon)."]}